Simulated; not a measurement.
{"property": "adsorption energy", "adsorbate": "HCOOH", "adsorbate_name": "formic acid", "adsorbate_formula": "CH2O2", "surface": "bare β-Ga₂O₃(010)", "series": ["Adsorption of HCOOH on bare oxides, changing the oxide", "Adsorption of HCOOH on β-Ga₂O₃(010), changing how the surface is ended"], "definition": "The energy of the slab with one adsorbate, less those of the relaxed clean slab and the free adsorbate, so that a negative one means binding. It has no zero-point, thermal or spin–orbit term.", "method": "Plane-wave PAW DFT, with a dipole correction and Gaussian smearing of 0.01 eV, extrapolated to none. r²SCAN+rVV10 relaxed the slabs at a cutoff of 570 eV with the Γ point. rev-vdW-DF2, RPBE-D3, HSE06-D3 and ωB97M-V are self-consistent single points on those structures, at 510 eV (570 for ωB97M-V). D3 is the dftd3 library's, with zero damping for RPBE and Becke–Johnson damping for HSE06. The free adsorbate is in a box, at Γ. The DFT code's cutoffs are the middle of a smooth edge, and its single points have its search for lower electronic states. The slab's runs have no spin, and that with the adsorbate was tested for a magnetic state.", "slab": "The slab was cut from the bulk crystal, with 6 planes, of which the lowest 2 are held. Its back is bare and relaxed. Its cell has 48 Ga and 72 O, and one adsorbate on one side, which is 0.73 per nm².", "search": "The learned potential PET-MAD with D3 proposed poses from 80 starts and 48 further moves, and a second search proposed other sites for a product. DFT took a few steps in 13 trials, and went on to relax 6. The search was for the whole molecule, and didn't look for its reactions, whose products may lie much lower. Starts were put in contact, so a barrier may lie between the gas and a structure here.", "known_errors": "Against 25 measured energies of small molecules on bare MgO, TiO₂ and ZnO, r²SCAN+rVV10 passed our check. It missed them by 0.12 eV on average (20% of their mean), always binding too strongly, and changes between like cases by 0.08 eV (23%). The other methods' errors in the energies were 9% in rev-vdW-DF2, 17% in RPBE-D3, 24% in HSE06-D3 and 19% in ωB97M-V. In 76 adsorptions of molecules on silicon and, less often, its oxide and nitride, mostly weak ones, the mean differences from our values corrected to CCSD(T) were 8% (0.05 eV) for r²SCAN+rVV10, 10% for rev-vdW-DF2, 12% for ωB97M-V, 15% for RPBE-D3 and 17% for HSE06-D3. In 70 random cases, two searches that were at least as thorough as this one differed by over 0.05 eV in five (by up to 1.2 eV, or about 50%), and in a sixth only one of them found a minimum with the molecule whole. So a lower structure is missed in a few per cent or more. In 25 cases, 1.3 to 2 times the area moved the energy by 0.02 eV on average (1%), and 0.19 at most. In 27 cases on nine crystalline faces, a slab half as thick again moved it by 0.01 eV on average (1%) and 0.08 at most, but on rutile TiO₂(110) the thickness moved it by up to 0.3 eV (12%).", "notes": ["The energies here count from a higher, metastable form."], "adsorption_energy_eV": {"r²SCAN+rVV10": -2.19, "rev-vdW-DF2": -1.87, "RPBE-D3": -1.57, "HSE06-D3": -2.19, "ωB97M-V": -2.2}, "agreement": "The 5 functionals agree on the sign. They span 0.63 eV, or 29% of r²SCAN+rVV10's value.", "lower_product_from_another_start": {"about": "So in r²SCAN+rVV10 the whole adsorbate is at best metastable. The barrier to this wasn't calculated and may be high, and other products may lie lower.", "binding": "It is split into CHO2 (bonded to the surface's Ga) and H (bonded to the surface's O). Within the adsorbate 1 O–H bond opened.", "energy_from_the_same_zero_eV": {"r²SCAN+rVV10": -3.35, "rev-vdW-DF2": -2.87, "RPBE-D3": -2.57, "HSE06-D3": -3.25, "ωB97M-V": -3.35}}, "in_r²SCAN+rVV10": {"geometry": {"about": "A bond here is a distance within 0.4 Å of the sum of two covalent radii, or 0.3 Å with H.", "binding": "1 of its O is bonded to 2 Ga of the surface; its C is bonded to 1 O of the surface. It donates 1 hydrogen bond. Within the slab 2 Ga–O bonds opened and 2 Ga–O bonds formed.", "bonds_to_the_surface": {"adsorbate O (which had bonds to 1 C) to surface Ga (which had bonds to 4 O)": {"ang": [1.86], "bond_index_ICOBI": [0.63]}, "adsorbate C (which had bonds to 1 H and 2 O) to surface O (which had bonds to 3 Ga)": {"ang": [1.46], "bond_index_ICOBI": [0.85]}, "adsorbate O (which had bonds to 1 C) to surface Ga (which had bonds to 6 O)": {"ang": [2.26], "bond_index_ICOBI": [0.25]}}, "hydrogen_bonds_ang": [{"adsorbate O–H···O": 1.55}], "height_of_its_lowest_O_over_the_outermost_O_ang": -0.02, "its_most_changed_bonds_free_and_adsorbed_ang": {"C–O": [[1.197, 1.41], [1.343, 1.345]], "O–H": [[0.97, 1.006]], "C–H": [[1.098, 1.096]]}, "angles_free_and_adsorbed_deg": {"at its bonded C": [[109.5, 125.1, 125.4], [110.1, 110.8, 113.9]]}, "largest_move_in_the_slab_but_for_H_ang": {"O": 2.26}, "shortest_distance_to_its_periodic_images_ang": 8.91}, "parts_of_the_energy_eV": {"straining_the_slab": 2.11, "straining_the_adsorbate": 2.17, "joining_the_two_in_those_shapes": -6.47}, "rVV10's_term_within_the_whole_eV": -0.22, "bader_charges_e": {"net_on_the_adsorbate's_atoms": -0.14, "at_its_closest_bonds_before_and_after": {"surface Ga (which had bonds to 4 O)": [1.92, 1.93], "adsorbate C (which had bonds to 1 H and 2 O)": [1.7, 1.61], "surface O (which had bonds to 3 Ga)": [-1.25, -1.17], "adsorbate O (which had bonds to 1 C)": [-1.21, -1.23]}}, "dipole_of_the_free_adsorbate_debye": 1.55, "shift_of_the_vacuum_level_on_adsorption_eV": 0.03, "vibrations": {"about": "Harmonic and unscaled. The slab is fixed but for atoms bonded to the adsorbate (unless 6.5 or more times as heavy as their partner), so some modes are partly the slab's. The zero-point change is with all of it fixed. The adsorbed list has only modes with over 12% of their kinetic energy on the adsorbate. Modes against the surface are rough, and those under 100 cm⁻¹ aren't listed.", "free_per_cm": [3706, 3030, 1809, 1400, 1300, 1117, 1044, 693, 631], "adsorbed_per_cm": [3029, 2927, 1523, 1375, 1341, 1200, 999, 880, 836, 767, 666, 548, 416, 371, 310, 297, 283, 277, 250, 242, 221, 209, 185, 126], "change_of_zero_point_energy_on_adsorption_eV": 0.09}, "other_relaxed_structures": [{"binding": "Its C is bonded to 1 O of the surface; 1 of its O is bonded to 2 Ga of the surface. It donates 1 hydrogen bond. Within the slab 1 Ga–O bond opened and 1 Ga–O bond formed.", "closest_bonds": ["adsorbate C (which had bonds to 1 H and 2 O) to surface O (which had bonds to 3 Ga), 1.41 Å", "adsorbate O (which had bonds to 1 C) to surface Ga (which had bonds to 3 O), 1.92 Å"], "energy_from_the_same_zero_eV": -2.19}, {"binding": "2 of its O are each bonded to 1 Ga of the surface; its C is bonded to 1 O of the surface. It donates 1 hydrogen bond.", "closest_bonds": ["adsorbate O (which had bonds to 1 C) to surface Ga (which had bonds to 3 O), 1.86 Å", "adsorbate C (which had bonds to 1 H and 2 O) to surface O (which had bonds to 2 Ga), 1.43 Å"], "energy_from_the_same_zero_eV": -2.07}], "structure": {"about": "In Å, from the slab's nearest atom, with z along the outward normal.", "cell_ang": [[11.595, 0.0, 0.0], [-2.913, 11.854, 0.0], [0.0, 0.0, 25.0]], "adsorbate": ["O -1.48 1.42 1.04", "C -0.31 1.38 0.38", "O -0.32 2.11 -0.83", "H -2.20 1.57 0.35", "H 0.51 1.70 1.02"], "nearest_atoms_of_the_slab": ["O 0.00 0.00 0.00", "O -2.97 1.77 -0.98", "Ga -0.15 3.91 -1.27", "Ga -1.81 1.68 -2.47", "O -1.57 3.64 -2.55", "Ga 1.70 0.01 -0.89", "O 1.15 3.74 -2.61", "Ga -4.58 1.17 -1.28", "O 2.76 1.42 -0.84", "Ga -1.31 -1.18 -0.92", "O -1.52 -0.20 -2.51", "O -0.34 1.85 -4.02", "O 1.11 -0.34 -2.61", "O -0.19 5.64 -0.87", "O -2.96 -1.85 -0.72", "Ga -0.08 3.81 -4.13", "Ga 1.20 0.80 -4.03"]}}, "orbital_levels_from_the_vacuum_eV": {"about": "A thin slab's edges differ from a thick crystal's, and may be those of either face. An empty level within 1.2 eV of the vacuum is left out.", "r²SCAN+rVV10": {"clean_slab_over_the_whole_zone": {"highest_filled": -6.41, "lowest_empty": -4.49}, "free_adsorbate": {"highest_filled": -7.23}, "with_the_adsorbate_on_the_mesh": {"highest_filled": -6.44, "lowest_empty": -4.5, "shares_of_those_on_the_adsorbate": [0.0, 0.01]}}, "HSE06": {"clean_slab_over_the_whole_zone": {"highest_filled": -7.19, "lowest_empty": -4.08}, "free_adsorbate": {"highest_filled": -8.21}, "with_the_adsorbate_on_the_mesh": {"highest_filled": -7.24, "lowest_empty": -4.12, "shares_of_those_on_the_adsorbate": [0.0, 0.01]}}}, "runs_below": "They are those on the slab with its adsorbate, and any that ran out of memory. The references' had like inputs, and are left out with their warnings. The first steps were stopped after six on purpose, which the DFT code can call a failure.", "run_times": ["search for poses with the learned potential PET-MAD-S 1.6.0 and D3 (125 atoms): 928 s on 16 vCPUs (Intel Xeon).", "r²SCAN+rVV10 first steps from several poses in the DFT code, 4 runs (125 atoms): 214 to 403 s each on 8 vCPUs (AMD EPYC, Intel Xeon).", "r²SCAN+rVV10 relaxation, 4 runs (125 atoms): 65 to 263 s each on 8 vCPUs (Intel Xeon).", "relaxations with a learned potential, and not DFT (125 atoms): 32 s on one shared H100.", "r²SCAN+rVV10 forces at displaced structures, for vibrations, in the DFT code (125 atoms): 1,740 s on 8 vCPUs (AMD EPYC).", "r²SCAN+rVV10 single point, 4 runs (125 atoms): 256 to 481 s each on 8 vCPUs (AMD EPYC, Intel Xeon).", "rev-vdW-DF2 and RPBE single points, 2 runs (125 atoms): 102 to 105 s each on 8 vCPUs (Intel Xeon).", "HSE06 single point, 2 runs (125 atoms): 408 to 434 s each on 8 vCPUs (AMD EPYC, Intel Xeon).", "ωB97M-V single point, 2 runs (125 atoms): 1,464 to 1,988 s each on 8 vCPUs (AMD EPYC, Intel Xeon)."]}